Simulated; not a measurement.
{"material": "monolayer PdSe₂ on Au(111)", "family": "contacts to monolayer semiconductors", "design": {"channel": "PdSe2", "contact": "Au", "face": null}, "system": "monolayer PdSe₂ on Au(111)", "channel": "PdSe₂", "contact": "Au", "contact_structure": "fcc", "contact_face": "(111)", "method": "One unstrained sheet on a slab of the contact, relaxed in r²SCAN+rVV10 by our DFT code, with 0.1 eV of Gaussian smearing, from a structure that the learned potential PET-MAD had chosen and relaxed. The free sheet's HSE06 band edges, with spin–orbit shifts from r²SCAN in VASP, are placed by the electrostatic potential at the sheet's innermost atoms. The values are the cells' weighted mean.", "check_against_measurements": {"summary": "Against published spectra of 18 monolayers on clean conductors (such as those of Bruix et al.), hole barriers were 0.20 eV off (root mean square, and 0.64 at worst), and the change from one channel to another 0.13 eV off, while three monolayer transistors' electron barriers (Xing et al. and Liu et al.) were 0.16 to 0.63 eV under the calculated ones. The change from one contact to another is much less sure: in those spectra it was 0.23 eV off, no better than predicting no change (0.20), and in devices, mostly of thicker flakes that were calculated as one sheet, it was 0.34 eV off against 0.42, a gain that rests on one laboratory's series, with only 5 of 14 large calculated changes measured at half their size or more. One more measured contact gave no result, as its relaxation didn't settle. A later comparison, with one spectrum each of MoSSe, WSSe, PtTe₂, phosphorene, arsenene and PbI₂ (such as that of Sakano et al.), was worse: their hole barriers were 0.38 eV off (0.73 for phosphorene), and a change of channel 0.41 eV, against 0.73 for predicting none. Beyond those, only the dichalcogenides of Mo and W, PtSe₂, InSe and GaSe were compared. The other properties, the metallic compounds and most of the other contacts weren't.", "properties": {"electron barrier": {"bar": "missed, with an error of 0.23 eV in a change of contact in spectra, against 0.20 for predicting no change, though it met the bar in devices and, over all the spectra, for a change of channel", "least_change_taken_as_resolved": "0.45 eV"}, "hole barrier": {"bar": "missed, with an error of 0.23 eV in a change of contact in spectra, against 0.20 for predicting no change, though it met the bar in devices and, over all the spectra, for a change of channel", "least_change_taken_as_resolved": "0.45 eV"}}, "failed": {"a barrier's change between two contacts, against spectra": "an error in a change of 0.23 eV, against a bar of 0.40 and 0.20 for predicting no change, though it beat that against devices"}}, "limits": "This is an ideal, clean and static contact to an undoped sheet, unlike a metal that is evaporated straight onto one. The free sheet's edges are moved rigidly, which leaves out the contact's screening of the gap and the mixing of their states. Barriers read from transistors can be far lower. Only pure Fe, Co and Ni have spin, and no charge density wave is looked for, though a contact's free top layer can relax into one. The sheet can shift one thin slab's work function by up to about 0.3 eV.", "caution": "Some of these results are doubtful; see the notes after them.", "definitions": "The electron barrier is the sheet's conduction edge less the Fermi level, and the hole barrier the Fermi level less its valence edge. The spacing is between the two facing planes of atoms. The work of separation parts the two without letting either relax.", "free_sheet": {"structure": "pentagonal", "lattice_A": [5.642, 5.847], "ionisation_energy_eV": 5.971, "electron_affinity_eV": 3.726}, "values": {"electron_barrier_eV": 0.869, "hole_barrier_eV": 1.376, "work_function_of_slab_underside_eV": 5.295, "vacuum_level_change_on_adding_sheet_eV": -0.588, "rigid_work_of_separation_J_per_m2": 0.803, "spacing_between_outer_planes_A": 2.535}, "cells": [{"contact_thickness": "4 planes", "contact_strains": [0.0367, -0.0287], "area_A2": 131.93, "weight": 0.5, "values": {"electron_barrier_eV": 0.871, "hole_barrier_eV": 1.374, "work_function_of_slab_underside_eV": 5.307, "vacuum_level_change_on_adding_sheet_eV": -0.589, "rigid_work_of_separation_J_per_m2": 0.82, "spacing_between_outer_planes_A": 2.526}, "largest_force_eV_per_A": 0.017, "structure_from_learned_potential": {"cell_A": [[0.0, 5.847, 0.0], [-22.566, 0.0, 0.0], [0.0, 0.0, 25.429]], "symbols": ["Se", "Se", "Pd", "Pd", "Se", "Se", "Se", "Se", "Pd", "Pd", "Se", "Se", "Se", "Se", "Pd", "Pd", "Se", "Se", "Se", "Se", "Pd", "Pd", "Se", "Se", "Au", "Au", "Au", "Au", "Au", "Au", "Au", "Au", "Au", "Au", "Au", "Au", "Au", "Au", "Au", "Au", "Au", "Au", "Au", "Au", "Au", "Au", "Au", "Au", "Au", "Au", "Au", "Au", "Au", "Au", "Au", "Au", "Au", "Au", "Au", "Au", "Au", "Au", "Au", "Au", "Au", "Au", "Au", "Au", "Au", "Au", "Au", "Au", "Au", "Au", "Au", "Au", "Au", "Au", "Au", "Au", "Au", "Au", "Au", "Au", "Au", "Au", "Au", "Au", "Au", "Au", "Au", "Au", "Au", "Au", "Au", "Au"], "positions_A": [[-17.051, 0.228, 18.4], [-15.427, 3.17, 18.387], [-14.876, 0.96, 17.553], [-12.032, 3.874, 17.469], [-14.273, 4.572, 16.811], [-12.665, 1.599, 16.792], [-11.504, 0.23, 18.398], [-9.869, 3.196, 18.395], [-9.324, 0.974, 17.588], [-6.379, 3.925, 17.082], [-8.759, 4.593, 16.769], [-7.179, 1.65, 16.71], [-5.688, 0.246, 17.944], [-4.198, 3.181, 17.948], [-3.489, 1.013, 17.135], [-0.546, 3.882, 17.576], [-2.695, 4.595, 16.751], [-1.115, 1.637, 16.761], [-0.006, 0.27, 18.429], [1.635, 3.173, 18.382], [2.164, 0.976, 17.497], [4.999, 3.86, 17.468], [2.784, 4.58, 16.814], [4.398, 1.583, 16.724], [-0.016, 0.02, 14.256], [0.008, 2.96, 14.265], [-2.575, 1.301, 14.23], [-2.507, 4.205, 14.203], [-4.998, 2.635, 14.272], [-7.522, 0.991, 14.207], [-5.014, 5.549, 14.272], [-7.453, 3.944, 14.212], [-10.017, 2.262, 14.241], [-12.504, 0.679, 14.258], [-10.029, 5.187, 14.285], [-12.467, 3.632, 14.252], [-15.05, 1.936, 14.25], [-17.54, 0.368, 14.268], [-15.046, 4.865, 14.25], [-17.504, 3.333, 14.251], [-20.12, 1.591, 14.26], [-20.092, 4.501, 14.229], [-21.73, 4.439, 11.851], [-21.73, 1.516, 11.851], [-1.672, 5.738, 11.851], [-1.672, 2.815, 11.851], [-4.179, 1.191, 11.851], [-6.686, 5.414, 11.851], [-4.179, 4.114, 11.851], [-6.686, 2.49, 11.851], [-9.194, 0.866, 11.851], [-11.701, 5.089, 11.851], [-9.194, 3.789, 11.851], [-11.701, 2.165, 11.851], [-14.208, 0.541, 11.851], [-16.716, 4.764, 11.851], [-14.208, 3.465, 11.851], [-16.716, 1.841, 11.851], [-19.223, 0.216, 11.851], [-19.223, 3.14, 11.851], [-20.895, 3.032, 9.448], [-20.895, 0.108, 9.448], [-0.836, 4.331, 9.448], [-0.836, 1.408, 9.448], [-3.343, 5.63, 9.448], [-5.85, 4.006, 9.448], [-3.343, 2.707, 9.448], [-5.85, 1.083, 9.448], [-8.358, 5.305, 9.448], [-10.865, 3.681, 9.448], [-8.358, 2.382, 9.448], [-10.865, 0.758, 9.448], [-13.373, 4.98, 9.448], [-15.88, 3.356, 9.448], [-13.373, 2.057, 9.448], [-15.88, 0.433, 9.448], [-18.387, 4.656, 9.448], [-18.387, 1.732, 9.448], [-20.059, 1.624, 7.0], [-20.059, 4.547, 7.0], [0.0, 2.923, 7.0], [0.0, 5.847, 7.0], [-2.507, 4.222, 7.0], [-5.015, 2.598, 7.0], [-2.507, 1.299, 7.0], [-5.015, 5.522, 7.0], [-7.522, 3.898, 7.0], [-10.029, 2.274, 7.0], [-7.522, 0.974, 7.0], [-10.029, 5.197, 7.0], [-12.537, 3.573, 7.0], [-15.044, 1.949, 7.0], [-12.537, 0.65, 7.0], [-15.044, 4.872, 7.0], [-17.552, 3.248, 7.0], [-17.552, 0.325, 7.0]]}, "structure_after_dft": {"cell_A": [[0.0, 5.847, 0.0], [-22.566, 0.0, 0.0], [0.0, 0.0, 25.429]], "symbols": ["Se", "Se", "Pd", "Pd", "Se", "Se", "Se", "Se", "Pd", "Pd", "Se", "Se", "Se", "Se", "Pd", "Pd", "Se", "Se", "Se", "Se", "Pd", "Pd", "Se", "Se", "Au", "Au", "Au", "Au", "Au", "Au", "Au", "Au", "Au", "Au", "Au", "Au", "Au", "Au", "Au", "Au", "Au", "Au", "Au", "Au", "Au", "Au", "Au", "Au", "Au", "Au", "Au", "Au", "Au", "Au", "Au", "Au", "Au", "Au", "Au", "Au", "Au", "Au", "Au", "Au", "Au", "Au", "Au", "Au", "Au", "Au", "Au", "Au", "Au", "Au", "Au", "Au", "Au", "Au", "Au", "Au", "Au", "Au", "Au", "Au", "Au", "Au", "Au", "Au", "Au", "Au", "Au", "Au", "Au", "Au", "Au", "Au"], "positions_A": [[-17.042, 0.2, 18.305], [-15.472, 3.137, 18.283], [-14.884, 0.954, 17.42], [-12.028, 3.861, 17.376], [-14.28, 4.559, 16.727], [-12.644, 1.585, 16.722], [-11.472, 0.196, 18.331], [-9.896, 3.145, 18.351], [-9.303, 0.959, 17.488], [-6.382, 3.907, 17.14], [-8.734, 4.561, 16.731], [-7.123, 1.635, 16.687], [-5.695, 0.218, 18.028], [-4.225, 3.147, 18.021], [-3.529, 0.991, 17.165], [-0.609, 3.884, 17.496], [-2.784, 4.579, 16.713], [-1.181, 1.627, 16.738], [-0.028, 0.229, 18.391], [1.557, 3.145, 18.331], [2.113, 0.964, 17.423], [4.96, 3.86, 17.357], [2.719, 4.566, 16.754], [4.355, 1.58, 16.66], [-0.027, 0.031, 14.194], [-0.009, 2.968, 14.219], [-2.573, 1.316, 14.19], [-2.509, 4.232, 14.147], [-4.996, 2.652, 14.208], [-7.517, 1.03, 14.15], [-5.015, 5.573, 14.206], [-7.453, 3.982, 14.168], [-9.998, 2.31, 14.198], [-12.5, 0.716, 14.181], [-10.016, 5.238, 14.211], [-12.451, 3.668, 14.19], [-15.058, 1.943, 14.206], [-17.555, 0.384, 14.197], [-15.052, 4.874, 14.179], [-17.51, 3.345, 14.202], [-20.146, 1.595, 14.216], [-20.096, 4.512, 14.156], [-21.73, 4.439, 11.826], [-21.73, 1.516, 11.826], [-1.672, 5.738, 11.826], [-1.672, 2.815, 11.826], [-4.179, 1.191, 11.826], [-6.686, 5.414, 11.826], [-4.179, 4.114, 11.826], [-6.686, 2.49, 11.826], [-9.194, 0.866, 11.826], [-11.701, 5.089, 11.826], [-9.194, 3.789, 11.826], [-11.701, 2.165, 11.826], [-14.208, 0.541, 11.826], [-16.716, 4.764, 11.826], [-14.208, 3.465, 11.826], [-16.716, 1.841, 11.826], [-19.223, 0.216, 11.826], [-19.223, 3.14, 11.826], [-20.895, 3.032, 9.487], [-20.895, 0.108, 9.487], [-0.836, 4.331, 9.487], [-0.836, 1.408, 9.487], [-3.343, 5.63, 9.487], [-5.85, 4.006, 9.487], [-3.343, 2.707, 9.487], [-5.85, 1.083, 9.487], [-8.358, 5.305, 9.487], [-10.865, 3.681, 9.487], [-8.358, 2.382, 9.487], [-10.865, 0.758, 9.487], [-13.373, 4.98, 9.487], [-15.88, 3.356, 9.487], [-13.373, 2.057, 9.487], [-15.88, 0.433, 9.487], [-18.387, 4.656, 9.487], [-18.387, 1.732, 9.487], [-20.059, 1.624, 7.105], [-20.059, 4.547, 7.105], [0.0, 2.923, 7.105], [0.0, 5.847, 7.105], [-2.507, 4.222, 7.105], [-5.015, 2.598, 7.105], [-2.507, 1.299, 7.105], [-5.015, 5.522, 7.105], [-7.522, 3.898, 7.105], [-10.029, 2.274, 7.105], [-7.522, 0.974, 7.105], [-10.029, 5.197, 7.105], [-12.537, 3.573, 7.105], [-15.044, 1.949, 7.105], [-12.537, 0.65, 7.105], [-15.044, 4.872, 7.105], [-17.552, 3.248, 7.105], [-17.552, 0.325, 7.105]]}}, {"contact_thickness": "5 planes", "contact_strains": [0.0367, -0.0287], "area_A2": 131.93, "weight": 0.5, "values": {"electron_barrier_eV": 0.867, "hole_barrier_eV": 1.378, "work_function_of_slab_underside_eV": 5.283, "vacuum_level_change_on_adding_sheet_eV": -0.587, "rigid_work_of_separation_J_per_m2": 0.785, "spacing_between_outer_planes_A": 2.544}, "largest_force_eV_per_A": 0.016, "structure_from_learned_potential": {"cell_A": [[0.0, 5.847, 0.0], [-22.566, 0.0, 0.0], [0.0, 0.0, 27.835]], "symbols": ["Se", "Se", "Pd", "Pd", "Se", "Se", "Se", "Se", "Pd", "Pd", "Se", "Se", "Se", "Se", "Pd", "Pd", "Se", "Se", "Se", "Se", "Pd", "Pd", "Se", "Se", "Au", "Au", "Au", "Au", "Au", "Au", "Au", "Au", "Au", "Au", "Au", "Au", "Au", "Au", "Au", "Au", "Au", "Au", "Au", "Au", "Au", "Au", "Au", "Au", "Au", "Au", "Au", "Au", "Au", "Au", "Au", "Au", "Au", "Au", "Au", "Au", "Au", "Au", "Au", "Au", "Au", "Au", "Au", "Au", "Au", "Au", "Au", "Au", "Au", "Au", "Au", "Au", "Au", "Au", "Au", "Au", "Au", "Au", "Au", "Au", "Au", "Au", "Au", "Au", "Au", "Au", "Au", "Au", "Au", "Au", "Au", "Au", "Au", "Au", "Au", "Au", "Au", "Au", "Au", "Au", "Au", "Au", "Au", "Au", "Au", "Au", "Au", "Au", "Au", "Au"], "positions_A": [[-33.272, 2.845, 20.345], [-31.782, 5.779, 20.351], [-31.073, 3.612, 19.539], [-28.128, 6.485, 19.98], [-30.278, 7.194, 19.156], [-28.698, 4.24, 19.165], [-27.593, 2.873, 20.835], [-25.95, 5.782, 20.796], [-25.419, 3.584, 19.916], [-22.581, 6.471, 19.887], [-24.796, 7.19, 19.232], [-23.185, 4.194, 19.147], [-22.059, 2.84, 20.814], [-20.436, 5.781, 20.795], [-19.886, 3.57, 19.962], [-17.042, 6.478, 19.882], [-19.281, 7.181, 19.221], [-17.672, 4.202, 19.203], [-16.515, 2.832, 20.812], [-14.879, 5.796, 20.804], [-14.338, 3.574, 19.996], [-11.395, 6.524, 19.484], [-13.774, 7.193, 19.174], [-12.197, 4.248, 19.112], [0.045, 0.08, 16.658], [-22.556, 2.964, 16.679], [-2.54, 1.253, 16.642], [-2.567, 4.189, 16.666], [-5.03, 2.619, 16.662], [-7.519, 0.962, 16.607], [-5.005, 5.56, 16.672], [-7.588, 3.905, 16.634], [-10.025, 2.308, 16.678], [-12.465, 0.701, 16.616], [-10.01, 5.24, 16.679], [-12.534, 3.591, 16.609], [-15.045, 1.94, 16.69], [-17.483, 0.383, 16.656], [-15.029, 4.864, 16.646], [-17.518, 3.278, 16.667], [-20.064, 1.613, 16.661], [-20.066, 4.531, 16.658], [-21.73, 4.439, 14.254], [-21.73, 1.516, 14.254], [-1.672, 5.738, 14.254], [-1.672, 2.815, 14.254], [-4.179, 1.191, 14.254], [-6.686, 5.414, 14.254], [-4.179, 4.114, 14.254], [-6.686, 2.49, 14.254], [-9.194, 0.866, 14.254], [-11.701, 5.089, 14.254], [-9.194, 3.789, 14.254], [-11.701, 2.165, 14.254], [-14.208, 0.541, 14.254], [-16.716, 4.764, 14.254], [-14.208, 3.465, 14.254], [-16.716, 1.841, 14.254], [-19.223, 0.216, 14.254], [-19.223, 3.14, 14.254], [-20.895, 3.032, 11.857], [-20.895, 0.108, 11.857], [-0.836, 4.331, 11.857], [-0.836, 1.408, 11.857], [-3.343, 5.63, 11.857], [-5.85, 4.006, 11.857], [-3.343, 2.707, 11.857], [-5.85, 1.083, 11.857], [-8.358, 5.305, 11.857], [-10.865, 3.681, 11.857], [-8.358, 2.382, 11.857], [-10.865, 0.758, 11.857], [-13.373, 4.98, 11.857], [-15.88, 3.356, 11.857], [-13.373, 2.057, 11.857], [-15.88, 0.433, 11.857], [-18.387, 4.656, 11.857], [-18.387, 1.732, 11.857], [-20.059, 1.624, 9.45], [-20.059, 4.547, 9.45], [0.0, 2.923, 9.45], [0.0, 5.847, 9.45], [-2.507, 4.222, 9.45], [-5.015, 2.598, 9.45], [-2.507, 1.299, 9.45], [-5.015, 5.522, 9.45], [-7.522, 3.898, 9.45], [-10.029, 2.274, 9.45], [-7.522, 0.974, 9.45], [-10.029, 5.197, 9.45], [-12.537, 3.573, 9.45], [-15.044, 1.949, 9.45], [-12.537, 0.65, 9.45], [-15.044, 4.872, 9.45], [-17.552, 3.248, 9.45], [-17.552, 0.325, 9.45], [-19.223, 0.216, 7.0], [-19.223, 3.14, 7.0], [-21.73, 1.516, 7.0], [-21.73, 4.439, 7.0], [-1.672, 2.815, 7.0], [-4.179, 1.191, 7.0], [-1.672, 5.738, 7.0], [-4.179, 4.114, 7.0], [-6.686, 2.49, 7.0], [-9.194, 0.866, 7.0], [-6.686, 5.414, 7.0], [-9.194, 3.789, 7.0], [-11.701, 2.165, 7.0], [-14.208, 0.541, 7.0], [-11.701, 5.089, 7.0], [-14.208, 3.465, 7.0], [-16.716, 1.841, 7.0], [-16.716, 4.764, 7.0]]}, "structure_after_dft": {"cell_A": [[0.0, 5.847, 0.0], [-22.566, 0.0, 0.0], [0.0, 0.0, 27.835]], "symbols": ["Se", "Se", "Pd", "Pd", "Se", "Se", "Se", "Se", "Pd", "Pd", "Se", "Se", "Se", "Se", "Pd", "Pd", "Se", "Se", "Se", "Se", "Pd", "Pd", "Se", "Se", "Au", "Au", "Au", "Au", "Au", "Au", "Au", "Au", "Au", "Au", "Au", "Au", "Au", "Au", "Au", "Au", "Au", "Au", "Au", "Au", "Au", "Au", "Au", "Au", "Au", "Au", "Au", "Au", "Au", "Au", "Au", "Au", "Au", "Au", "Au", "Au", "Au", "Au", "Au", "Au", "Au", "Au", "Au", "Au", "Au", "Au", "Au", "Au", "Au", "Au", "Au", "Au", "Au", "Au", "Au", "Au", "Au", "Au", "Au", "Au", "Au", "Au", "Au", "Au", "Au", "Au", "Au", "Au", "Au", "Au", "Au", "Au", "Au", "Au", "Au", "Au", "Au", "Au", "Au", "Au", "Au", "Au", "Au", "Au", "Au", "Au", "Au", "Au", "Au", "Au"], "positions_A": [[-33.276, 2.826, 20.437], [-31.802, 5.758, 20.425], [-31.106, 3.597, 19.581], [-28.196, 6.491, 19.898], [-30.371, 7.184, 19.11], [-28.765, 4.238, 19.136], [-27.618, 2.839, 20.778], [-26.024, 5.753, 20.729], [-25.465, 3.567, 19.834], [-22.619, 6.465, 19.774], [-24.858, 7.17, 19.159], [-23.222, 4.189, 19.08], [-22.051, 2.805, 20.711], [-20.479, 5.742, 20.686], [-19.892, 3.556, 19.826], [-17.041, 6.467, 19.779], [-19.293, 7.161, 19.127], [-17.654, 4.192, 19.124], [-16.481, 2.804, 20.725], [-14.897, 5.756, 20.735], [-14.308, 3.567, 19.886], [-11.397, 6.514, 19.551], [-13.741, 7.171, 19.124], [-12.124, 4.24, 19.084], [0.045, 0.098, 16.584], [-22.566, 2.987, 16.585], [-2.534, 1.279, 16.546], [-2.577, 4.207, 16.596], [-5.032, 2.64, 16.581], [-7.513, 0.991, 16.533], [-5.01, 5.578, 16.6], [-7.574, 3.922, 16.569], [-10.02, 2.329, 16.591], [-12.463, 0.734, 16.548], [-10.003, 5.254, 16.592], [-12.526, 3.629, 16.535], [-15.026, 1.994, 16.598], [-17.465, 0.423, 16.569], [-15.008, 4.911, 16.582], [-17.514, 3.318, 16.567], [-20.063, 1.638, 16.567], [-20.067, 4.55, 16.591], [-21.73, 4.439, 14.205], [-21.73, 1.516, 14.205], [-1.672, 5.738, 14.205], [-1.672, 2.815, 14.205], [-4.179, 1.191, 14.205], [-6.686, 5.414, 14.205], [-4.179, 4.114, 14.205], [-6.686, 2.49, 14.205], [-9.194, 0.866, 14.205], [-11.701, 5.089, 14.205], [-9.194, 3.789, 14.205], [-11.701, 2.165, 14.205], [-14.208, 0.541, 14.205], [-16.716, 4.764, 14.205], [-14.208, 3.465, 14.205], [-16.716, 1.841, 14.205], [-19.223, 0.216, 14.205], [-19.223, 3.14, 14.205], [-20.895, 3.032, 11.86], [-20.895, 0.108, 11.86], [-0.836, 4.331, 11.86], [-0.836, 1.408, 11.86], [-3.343, 5.63, 11.86], [-5.85, 4.006, 11.86], [-3.343, 2.707, 11.86], [-5.85, 1.083, 11.86], [-8.358, 5.305, 11.86], [-10.865, 3.681, 11.86], [-8.358, 2.382, 11.86], [-10.865, 0.758, 11.86], [-13.373, 4.98, 11.86], [-15.88, 3.356, 11.86], [-13.373, 2.057, 11.86], [-15.88, 0.433, 11.86], [-18.387, 4.656, 11.86], [-18.387, 1.732, 11.86], [-20.059, 1.624, 9.514], [-20.059, 4.547, 9.514], [0.0, 2.923, 9.514], [0.0, 5.847, 9.514], [-2.507, 4.222, 9.514], [-5.015, 2.598, 9.514], [-2.507, 1.299, 9.514], [-5.015, 5.522, 9.514], [-7.522, 3.898, 9.514], [-10.029, 2.274, 9.514], [-7.522, 0.974, 9.514], [-10.029, 5.197, 9.514], [-12.537, 3.573, 9.514], [-15.044, 1.949, 9.514], [-12.537, 0.65, 9.514], [-15.044, 4.872, 9.514], [-17.552, 3.248, 9.514], [-17.552, 0.325, 9.514], [-19.223, 0.216, 7.128], [-19.223, 3.14, 7.128], [-21.73, 1.516, 7.128], [-21.73, 4.439, 7.128], [-1.672, 2.815, 7.128], [-4.179, 1.191, 7.128], [-1.672, 5.738, 7.128], [-4.179, 4.114, 7.128], [-6.686, 2.49, 7.128], [-9.194, 0.866, 7.128], [-6.686, 5.414, 7.128], [-9.194, 3.789, 7.128], [-11.701, 2.165, 7.128], [-14.208, 0.541, 7.128], [-11.701, 5.089, 7.128], [-14.208, 3.465, 7.128], [-16.716, 1.841, 7.128], [-16.716, 4.764, 7.128]]}}], "notes_on_the_results": {"known_limit": "For monolayer PdSe₂ on Au(111), the barriers depend on where in the sheet its HSE06 edges are lined up. If r²SCAN+rVV10's potential is read at the face that is away from the contact, in place of the innermost atoms, the electron barrier is about 0.13 eV higher, and the hole barrier as much lower, which is 6% of the sheet's gap. Which reading is the better is untested here, so that is an uncertainty, and not a correction. Both come from the same runs of our DFT code, and differ because the contact doesn't shift the potential evenly through the sheet.", "notes": ["some of the sheet's atoms lie about a bond's length from the contact's, so mixed states may lie in its gap"]}, "run_times": ["starting structure from the learned potential PET-MAD, 2 runs (96 to 114 atoms): 99 to 101 s each on 16 vCPUs (AMD EPYC).", "r²SCAN+rVV10 relaxation in our DFT code, 2 runs (96 to 114 atoms): 408 to 596 s each on 60 vCPUs (AMD EPYC).", "r²SCAN+rVV10 single point in our DFT code, 2 runs (96 to 114 atoms): 179 to 192 s each on 60 vCPUs (AMD EPYC).", "r²SCAN+rVV10 single points on the whole and its two parts in our DFT code, 2 runs (96 to 114 atoms): 205 to 277 s each on 60 vCPUs (AMD EPYC)."]}